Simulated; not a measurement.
{"formula": "LiCaAs", "space_group": "Pnma", "property": "refractive index and optical absorption", "method": {"name": "r²SCAN by independent particles, moved to HSE06's gap, without excitons, local fields, phonons or spin–orbit coupling", "program": "dft", "known_error": "In our tests on 54 crystals with direct gaps over 1.2 eV, it missed the refractive index measured below the gap by 3% on average, while Abbe numbers were about a quarter too high, and absorption near the edge was often only half the measured."}, "notes": ["The onsets share the error of HSE06's gap. In our tests on 150 semiconductors to which it gave 1 to 4 eV, HSE06 missed the measured gap by 0.3 eV on average, and was up to about 1 eV too narrow in ionic ones.", "The remaining notes are on the crystal's structure and ground state.", "The gap in r²SCAN is typically 20 to 30% too narrow, by our tests."], "caution": "Some of these results are doubtful; see the notes after them.", "values": {"refractive_index_at_long_wavelengths": 2.78, "electronic_permittivity": 7.72, "refractive_index_at_589_nm": 3.19, "refractive_index_at_589_nm_by_polarisation": {"along a": 3.22, "along b": 3.16, "along c": 3.17}, "birefringence_at_long_wavelengths": 0.035, "birefringence_at_589_nm": 0.056, "abbe_number": null, "onset_of_direct_absorption_at_1_per_μm_eV": 2.37, "onset_above_band_gap_eV": 0.53, "onset_of_direct_absorption_at_10_per_μm_eV": 2.86, "direct_absorption_at_589_nm_per_μm": 0.22, "efficiency_of_an_ideal_solar_cell_0.5_μm_thick_by_direct_absorption_percent": 13.5}, "structure": {"cell": {"a": 7.225, "b": 4.301, "c": 7.905}, "sites": [["Li", "4c", 0.1468, 0.25, 0.0679], ["Ca", "4c", 0.0153, 0.25, 0.6968], ["As", "4c", 0.268, 0.25, 0.3966]], "relaxed_in": "r²SCAN", "starting_structure": "a calculated one from the Materials Project"}, "ground_state": {"method": "r²SCAN", "program": "dft", "energy_above_hull_meV_per_atom": 0, "magnetic_order": "none"}, "notes_on_the_results": {"notes": ["Every transition is moved up by 0.29 eV, which makes the least direct gap 1.84 eV, as in HSE06. That is also its band gap.", "The transition across r²SCAN's least direct gap, at Γ, is forbidden or nearly so: its Kane energy 2|p|²/m is under 0.01 eV. The first transition at that point whose mean Kane energy is 1 eV or more lies 0.53 eV higher.", "Direct absorption that is under 1 per μm, but can still matter in a thick piece, begins at the least direct gap of 1.84 eV.", "Some polarisation reaches 1 per μm at 2.29 eV, and at 2.66 eV all of them do, a spread of 0.37 eV. By axis, it is first reached at 2.36 eV along a, 2.29 eV along b and 2.66 eV along c.", "Up to 9 eV, the mean ε₂, smoothed, has peaks of 18 at 3.8 eV and 12 at 4.9 eV.", "Light of 589 nm lies above the direct gap, so the index there is the real part of a complex one, which we haven't tested and which can change fast with the wavelength. The mean index rises by 0.4546 from 656 to 486 nm, for an Abbe number of 4.8, which doesn't count, since the crystal absorbs at or near those wavelengths.", "Sunlight (AM1.5G) offers 18.5 mA/cm² above the band gap of 1.84 eV, of which a film 500 nm thick on a mirror, with no reflection at its front, absorbs 9.6. With only the radiative loss of a perfect absorber with that gap, a film's efficiency would be 13.5%.", "Spin–orbit coupling, which is left out, narrows the band gap by 0.06 eV, and may move the onsets by as much."]}, "run_times": {"this_property": ["HSE06 single point with band energies (12 atoms, 54 k-points, bands at 6 k-points): 16 s on 16 vCPUs (AMD EPYC).", "r²SCAN single point with independent-particle optics, 2 runs (12 atoms, 72 k-points): 11 s (1 k-point for the optics, 40 empty bands) and 3.7 min (68 empty bands) on 4 vCPUs (AMD EPYC).", "Together these used 20 vCPU-minutes."]}}